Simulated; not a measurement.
{"formula": "Mn4FeNi15", "space_group": "P4/mmm", "property": "orbital make-up of the electronic states", "method": {"name": "r²SCAN, with Löwdin's projections of the states", "program": "our DFT code", "known_error": "In our tests on 61 crystals, our DFT code and VASP agreed within 0.05 eV on a centre and 1 point on a share nine times in ten, but another choice of orbitals often changes a share by 10 to 60% of itself, and typically moves a centre by 0.1 eV, or by 0.3 for an early metal's d and 0.7 for a metal's p."}, "notes": ["Our DFT code projects the states on free atoms' orbitals, made orthogonal by Löwdin's method, and our own script averages over energy, so counts and shares are approximate.", "A shell's centre is the mean energy of the middle 80% of its filled states, over all its element's atoms, and its marks are the means around their 10% and 90% points. Its count includes its share of the bonds, so a formally empty shell has one too.", "Energies are from the Fermi level, and states are counted down to −12 eV. A shell may have gaps between its marks, so its centre is a mean and needn't be a level. Weight in a distant band can pull a mark far out, and the centre too.", "Densities of states are of both spins, and are converged to about 5%, except beside narrow peaks and in dips. Those at the Fermi level are averaged over about 0.1 eV, so beside a steep edge they take in its tail.", "The rest of the states lies in shells that aren't named, such as most elements' outer s, or in no orbital, as between the atoms. Most metals' empty p shells aren't projected on, so their neighbours' counts and shares take in part of that weight.", "The remaining notes are on the crystal's structure and ground state.", "r²SCAN can give a metal moments that are too large, or that the real one lacks, and can choose the wrong order."], "values": {"filled_shells": {"Mn 3d": {"electrons_per_atom": 5.7, "centre_eV": -2.53, "lower_mark_eV": -4.6, "upper_mark_eV": -0.7}, "Fe 3d": {"electrons_per_atom": 6.6, "centre_eV": -3.63, "lower_mark_eV": -5.4, "upper_mark_eV": -1.3}, "Ni 3d": {"electrons_per_atom": 8.8, "centre_eV": -2.18, "lower_mark_eV": -4.1, "upper_mark_eV": -0.8}}, "states_at_the_fermi_level_per_eV_per_atom": 0.41, "mean_states_per_eV_per_atom_in_ranges_from_the_fermi_level": {"−1.5 to 0 eV": 1.82, "−0.3 to 0 eV": 0.49, "0 to 0.3 eV": 0.45, "0 to 1.5 eV": 0.51}, "shares_at_the_fermi_level_percent": {"Ni 3d": 71, "Mn 3d": 8, "Fe 3d": 2, "the rest": 19}, "states_at_the_fermi_level_per_eV_per_atom_of_its_element": {"Mn 3d": 0.16, "Fe 3d": 0.14, "Ni 3d": 0.39}}, "structure": {"cell": {"a": 3.542, "c": 17.703}, "sites": [["Mn", "2g", 0, 0, 0.1992], ["Mn", "2g", 0, 0, 0.3996], ["Fe", "1a", 0, 0, 0], ["Ni", "1c", 0.5, 0.5, 0], ["Ni", "2e", 0, 0.5, 0.5], ["Ni", "2h", 0.5, 0.5, 0.1981], ["Ni", "2h", 0.5, 0.5, 0.3994], ["Ni", "4i", 0, 0.5, 0.0973], ["Ni", "4i", 0, 0.5, 0.299]], "relaxed_in": "r²SCAN", "starting_structure": "a calculated one from the Alexandria database"}, "ground_state": {"method": "r²SCAN", "program": "our DFT code", "energy_above_hull_meV_per_atom": 0, "magnetic_order": "ferromagnetic"}, "notes_on_the_results": {"notes": ["Within 1.5 eV of the Fermi level the density of states, per eV and atom and averaged over about 0.1 eV, is highest (2.84) at −1.25 eV. Within 1.5 eV of the Fermi level it is lowest (0.38) at +1.45 eV."]}, "run_times": {"this_property": ["Our DFT code, r²SCAN single point with density of states (20 atoms, 300 k-points, 1,444-point k-mesh for the density of states, spin-polarised): 89 s on 16 vCPUs (AMD EPYC)."]}}